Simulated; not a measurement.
{"formula": "NaTl4Np3O12", "space_group": "I4/mmm", "property": "magnetic ground state among collinear orders", "method": {"name": "r²SCAN+U (U = 1 eV on Np)", "program": "dft", "known_error": "Our tests don't give its error for the magnetic order of a compound of Np or Pu, and it can choose the wrong order, or give one to a crystal that really has none."}, "notes": ["The moments are spins alone, and a site's is that within a sphere whose radius is about 0.4 of its atom's shortest bond.", "A label such as Np2 counts that element's sites, in the structure's order.", "The values with spin–orbit coupling rest on a further run, with no atom moved and the spins started along c. All the others leave it out. A small change in an actinide's spin doesn't show that the coupling matters little.", "The moments on neptunium are the spins alone, without the orbital moment, which opposes the spin and is usually as large or larger. The real moments on neptunium, and their order, may be quite different, or they may vanish.", "With spin–orbit coupling a gap in r²SCAN+U is usually too narrow, so it needn't be nearer the real one than the gap without.", "With a U, an order of the f orbitals can distort a crystal far more than it really does."], "caution": "Some of these results are doubtful; see the notes after them.", "structure": {"cell": {"a": 8.659, "c": 8.648}, "sites": [["Na", "2a", 0, 0, 0], ["Tl", "8f", 0.25, 0.25, 0.25], ["Np", "2b", 0, 0, 0.5], ["Np", "4c", 0, 0.5, 0], ["O", "4d", 0, 0.5, 0.25], ["O", "4e", 0, 0, 0.2844], ["O", "8i", 0.2844, 0, 0], ["O", "8j", 0.2572, 0.5, 0]], "relaxed_in": "r²SCAN+U (U = 1 eV on Np)", "starting_structure": "a calculated one from the Alexandria database"}, "values": {"magnetic_order": "antiferromagnetic", "kind_of_order_is_decided_in_this_method": true, "net_moment_μB_per_formula_unit": 0.0, "site_moments_μB": {"Np2": [0.91, -0.91], "O3": [0.05, -0.05]}, "with_spin_orbit": {"sizes_of_spin_moments_μB": {"Np": {"from": 0.0, "to": 0.84}}}, "without_it_on_the_same_k_points": {"sizes_of_spin_moments_μB": {"Np": {"from": 0.0, "to": 0.91}}}, "list_of_orders": [{"order": "the ground state's order (spins opposed in all of the Np2–Np2 pairs at 4.32 Å and all at 6.12 Å)", "energy_meV_per_magnetic_atom": -6.8}, {"order": "spins opposed in all of the Np2–Np2 pairs at 4.32 Å and none at 6.12 Å", "energy_meV_per_magnetic_atom": -6.7}, {"order": "spins opposed in none of the Np2–Np2 pairs at 4.32 Å and all at 6.12 Å", "energy_meV_per_magnetic_atom": -0.2}, {"order": "parallel spins", "energy_meV_per_magnetic_atom": 0}]}, "ground_state": {"method": "r²SCAN+U", "program": "dft", "energy_above_hull_meV_per_atom": 23}, "notes_on_the_results": {"notes": ["By their coarse meshes of k-points, the list's energies can be several meV off.", "The crystal's relaxation began in space group Im-3m with 20 atoms in the primitive cell, and didn't keep that symmetry.", "Spins are opposed in all of the Np2–Np2 pairs at 4.32 Å and in all at 6.12 Å. The spins form alternating (101) layers, 3.1 Å apart. In the usual cubic axes of the undistorted crystal, they are (110) layers. The pairs that O bridges at over 140° are Np–O–Np at 4.32 Å (180°), all opposed.", "This is the lowest state found from 19 collinear starts. The list's distances and energies, per magnetic atom, are from rougher runs with fewer k-points, on one structure close to the final one. With the two compared states relaxed and with the full k-points, this state lies 6.8 meV per magnetic atom below parallel spins. The atoms that count as magnetic here are 2/3 of the Np.", "The starting structure's symmetry leaves electrons in a partly filled degenerate level, so strains that split it were tried too, and led to this state. Parallel spins weren't found with the same distortion, so the small difference between the two may hold more than a coupling of the spins.", "Spin–orbit coupling, which the search of orders leaves out, splits an f shell's levels by itself, so the real crystal may gain nothing by distorting.", "The electrons with a U may settle in several states, and this is the lowest that a search found in this cell. The orbitals with a U have less symmetry than the starting structure, and the atoms were free to follow."]}}